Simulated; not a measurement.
{"formula": "Ca2Sc4P3O2", "space_group": "I4/mmm", "property": "optical response and colour of a metal", "method": {"name": "r²SCAN", "program": "dft", "known_error": "In our tests on 21 metals, its reflectance near 633 nm missed the measured one by 4 percentage points in the median, but by 19 to 28 in copper, TiN and AuAl₂, and in an earlier test by 38 in VN."}, "notes": ["The spectrum is that of independent particles, without local fields or spin–orbit coupling. The free electrons' damping isn't calculated, but taken as 0.1 eV. The transitions between bands are smeared by 0.1 eV, and their lifetimes, which would smooth peaks and dips, are left out.", "A reflectance is a flat surface's at normal incidence, and the colour is that of its mirror reflection in daylight. They and ε are means over polarisations. The film is free-standing and has that mean ε, and the sunlight is AM1.5G. The sphere is far smaller than the wavelength, and a value for a range is a mean over photon energy. The dip is the lowest clear local minimum from 390 to 750 nm, and its place is only rough.", "The lowest plasmon is taken as the first energy at which ε₁ rises through zero with an ε₂ under 2, or under 5 if that zero is sharp. The strongest peak of energy loss can lie far higher. Over 8 eV ε₁ often grazes zero, so the plasmon can be many eV wide, and another zero could have counted. Its energy hasn't been tested against measurement."], "values": {"unscreened_plasma_energy_of_free_electrons_eV": 2.72, "least_unscreened_plasma_energy_over_polarisations_eV": 0.89, "polarisation_of_plasmon_and_onset": "across c", "lowest_plasmon_eV": 9.43, "interband_onset_eV": null, "reflectance_percent": {"450 nm": 23, "550 nm": 17, "633 nm": 21, "650 nm": 24}, "permittivity_at_633_nm": {"ε1": 1.8, "ε2": 4.1}, "dip_in_reflectance": {"wavelength_nm": 570, "reflectance_percent": 17}, "interband_ε2": {"0.5 eV": 11, "0.75 eV": 15, "1 eV": 6.0, "1.25 eV": 7.4, "1.5 eV": 12, "2 eV": 3.7, "3 eV": 4.5, "5 eV": 8.1}, "colour_CIELAB": {"L*": 50, "a*": 4, "b*": -9, "C*": 10}, "sunlight_absorbed_by_an_opaque_piece_percent": 66, "daylight_through_a_10_nm_film_percent": 70, "width_of_hyperbolic_range_eV": 0.17, "absorption_of_a_small_sphere_in_water_um2_per_um3": {"400 to 700 nm": 11, "700 to 1350 nm": 12}, "mean_interband_ε2_from_800_to_2500_nm": 9.8}, "structure": {"cell": {"a": 4.216, "c": 22.104}, "sites": [["Ca", "4e", 0, 0, 0.3032], ["Sc", "8g", 0, 0.5, 0.0777], ["P", "2a", 0, 0, 0], ["P", "4e", 0, 0, 0.1679], ["O", "4e", 0, 0, 0.411]], "relaxed_in": "r²SCAN", "starting_structure": "a calculated one from the Alexandria database"}, "ground_state": {"method": "r²SCAN", "program": "dft", "energy_above_hull_meV_per_atom": 38, "magnetic_order": "none"}, "notes_on_the_results": {"notes": ["The free electrons' plasma energy is 2.72 eV (3.3 across c and 0.9 along c). The plasmon is given for light polarised across c, where the crystal conducts best. That polarisation's ε₁ first rises through zero at 1.14 eV, but with an ε₂ of 6.1 that is too damped to count as a plasmon. The lowest zero that is sharp, or has little loss, is the plasmon at 9.43 eV.", "Up to 8 eV, the mean ε₂ of the transitions between bands has local peaks of 15 at 0.7 eV, 12 at 1.5 eV and 10 at 3.9 eV. For light polarised across c, the ε₂ of the transitions between bands is already over 1 at 0.3 eV, the lowest energy that is looked at, so no onset is given. A clear window, in which it stays under 1 just above the plasmon, is looked for only where the plasmon lies under 5 eV.", "At 633 nm, by axis, ε is 1.7 + 3.2i across c and 2.1 + 6.0i along c. Depending on the polarisation, it reflects 17% across c and 28% along c, a contrast of 11 points.", "Between 0.5 and 5 eV, a small sphere of it in water absorbs with its most prominent peak at 1.79 eV, where its cross-section for each volume is 24 μm² per μm³ and ε is −0.47 + 4.8i for the polarisation that absorbs most. By 5 eV that cross-section has risen further, to 47. The sphere's plasmon needs ε₁ near −3.5 and a small ε₂.", "From 0.38 eV to 0.55 eV the crystal is hyperbolic: ε₁ is negative for one polarisation and positive for another, and in both larger in size than ε₂. The loss matters least at 0.44 eV, where ε is −34 + 23i across c and 14 + 11i along c. Its lower end is set by the positive ε₁, and just beyond it ε is 12 + 12i along c. Its upper end is set by the negative ε₁, and just beyond it ε is −16 + 17i across c."]}, "run_times": {"this_property": ["r²SCAN single point with independent-particle optics (11 atoms, 288 k-points, 137 bands, k·p interpolation between the k-points): 81 s on 4 vCPUs (AMD EPYC)."]}}